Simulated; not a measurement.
{"formula": "Zr2Pd2Cu2InGa", "space_group": "P-4m2", "property": "Bader charges", "method": {"name": "r²SCAN, with Bader's analysis of the density", "program": "our DFT code", "known_error": "In our tests on over 100 crystals, our DFT code's and VASP's mean charges of an element differed by 0.01 e in the median, and by about 0.3 e at most, in perchlorates, where our DFT code's match a calculation with all the electrons."}, "notes": ["A Bader charge is not an oxidation state: in a salt it's usually smaller, and in an alloy it also counts how the atoms share the space.", "Our own script averages the atoms' charges, and gives any maximum of the density on a bond between two like atoms of a non-metal or metalloid to those atoms.", "Electrons between the atoms, as in an electride, count as an atom's unless the density has a maximum there."], "structure": {"cell": {"a": 4.519, "c": 6.425}, "sites": [["Zr", "1a", 0, 0, 0], ["Zr", "1c", 0.5, 0.5, 0.5], ["Pd", "2g", 0, 0.5, 0.2632], ["Cu", "2g", 0, 0.5, 0.7371], ["In", "1b", 0.5, 0.5, 0], ["Ga", "1d", 0, 0, 0.5]], "relaxed_in": "r²SCAN", "starting_structure": "a calculated one from the Open Quantum Materials Database"}, "values": {"mean_charges_e": {"Zr": 1.6, "Pd": -1.15, "Cu": -0.49, "In": 0.05, "Ga": 0.03}, "mean_basin_volumes_Å3": {"Zr": 13.7, "Pd": 19.9, "Cu": 15.1, "In": 18.4, "Ga": 15.3}}, "ground_state": {"method": "r²SCAN", "program": "our DFT code", "energy_above_hull_meV_per_atom": 43, "magnetic_order": "none"}, "run_times": {"this_property": ["Our DFT code, r²SCAN single point with Bader charges (8 atoms, 640 k-points): 25 s on 4 vCPUs (AMD EPYC)."]}}